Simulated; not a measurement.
{"formula": "NaHoS2", "space_group": "R-3m", "property": "band gap", "method": {"name": "HSE06, without phonons or spin–orbit coupling", "program": "our DFT code", "known_error": "In our tests on six semiconductors with 4f electrons in the core, HSE06's gap was narrower than the measured one, mostly an edge of absorption, by 0.35 eV on average and by up to 0.6."}, "notes": ["Real 4f levels can lie within the gap, and absorb light below it.", "Coordinates of k are in the reciprocal axes of the conventional cell.", "The remaining notes are on the crystal's structure and ground state.", "Ho is calculated as trivalent, with its 4f electrons held in the core, so their moment and levels are left out. Its PAW file is pslibrary's, regenerated with an added f projector that was set by agreement with VASP."], "caution": "The crystal's structure or ground state is in some doubt; see the notes after the results.", "structure": {"cell": {"a": 3.949, "c": 19.832}, "sites": [["Na", "3a", 0, 0, 0], ["Ho", "3b", 0, 0, 0.5], ["S", "6c", 0, 0, 0.2424]], "relaxed_in": "r²SCAN", "starting_structure": "a measured one from the Crystallography Open Database"}, "values": {"band_gap_eV": 3.22, "gap_type": "indirect", "valence_top_at": "Γ", "conduction_bottom_at": "zone-boundary point k = (0, 0.5, 1)", "least_direct_gap_eV": 4.14, "least_direct_gap_at": "zone-boundary point k = (0, 0.5, 1)"}, "ground_state": {"method": "r²SCAN", "program": "our DFT code", "energy_above_hull_meV_per_atom": 0, "band_gap_eV": 2.68, "magnetic_order_without_4f_moments": "none"}, "notes_on_the_results": {"notes": ["The remaining notes are on the crystal's structure and ground state.", "Learned potentials relaxed some other structures of this formula and put them higher, and DFT didn't calculate them, so one may still be lower."]}, "run_times": {"this_property": ["Our DFT code, HSE06 single point with band energies (4 atoms, 108 k-points, bands at 2 k-points): 17 s on 16 vCPUs (AMD EPYC)."]}}